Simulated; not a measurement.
{"step": "SiCl3OC(CH3)(CHC(CH3)(O))* → SiCl2OC(CH3)(CHC(CH3)(O))* + Cl*", "face": "CoSi₂(110)", "about": "Part of a network of reactions for the thermal atomic layer deposition of CoSi2 on itself. The slab was cut from the crystal at rev-vdW-DF2's lattice (a = 5.349 Å), and is 7.6 Å thick, with its lowest 60% of atoms held and Co and Si outermost. In rev-vdW-DF2 its surface energy is 16% above that of the lowest face that was tried, (111), at chemical potentials midway between those of the film's equilibria with its two neighbouring solids. In rev-vdW-DF2's tests of this slab with Cl, CO and an adatom, a finer k-mesh than the energies' moved an energy of adsorption by up to 0.03 eV (1.8%), a wider cell (where the site was the same) by 0.02 eV (1.3%), and more held layers by 0.03 eV (1.8%), where the percentages are of those energies' mean size.", "method": "Plane-wave PAW DFT in our DFT code. rev-vdW-DF2 made the structures and vibrations, from starts that learned potentials proposed, and r²SCAN+rVV10, optB88-vdW and RPBE are single points on those structures. optB88-vdW is close kin to rev-vdW-DF2, so their agreement shows little, and RPBE has no dispersion, so it binds large fragments too weakly. A star marks what is adsorbed. Each fragment is alone in its cell on a clean face, where a film that grows is crowded and rough. Energies are electronic, with no zero-point energy unless they say so. The slab is Co40Si80, with its lowest 72 atoms held, in a cell of 1.62 nm² by 27.5 Å, with a dipole correction. Its k-mesh is 2×2 shifted for structures and 2×2 shifted for energies, which are extrapolated from a Gaussian smearing of 0.2 eV. Each energy had a search for lower electronic states. rev-vdW-DF2's also tested for a magnet, and the other methods have spin only where it found one. Wavenumbers are with the slab held still, so by the reduced mass the stretch of a bond to one of its atoms is too low, by up to about half where that atom is much the lighter. Reactants and products are each at their lowest found, and apart, from runs that aren't among those timed here. For a metal complex that any cycle doses, a whole silane, H2, O2, O3 and N2O, that is only among the forms in which it lands from the gas. Free molecules and solids were relaxed in rev-vdW-DF2 too, in cells and meshes of their own, and each method has one cutoff for them and the slab. Atoms count as bonded within 1.22 times the sum of their covalent radii plus 0.1 Å, and hollows of different stacking aren't told apart.", "search": "The learned potential PET-MAD began 18 scans and 40 guesses with the bonds half made, and refined the lowest, which it also tried at 24 other places. Another learned potential climbed from 32 copies of the lowest tops. DFT tried 2 of the lowest paths, and a lower one may exist. Moves between sites and conformers are taken to be faster than the step. One calculator jumped between all these structures, which is the likely cause of any warning on its trajectory's energy.", "known_errors": ["Against 15 barriers of small molecules on Ru, Rh, Ir and NiAl, derived from measurements (three are those of functionals that match molecular beams, one of them RPBE), the mean absolute error was 0.41 eV (46% of the mean size) in rev-vdW-DF2, 0.50 (55%) in r²SCAN+rVV10, 0.35 (39%) in optB88-vdW and 0.16 (18%) in RPBE. On average rev-vdW-DF2 put the 7 from the gas 0.56 eV (77%) too low, the 5 splittings on the surface 0.29 eV (31%) too low and the 3 recombinations 0.28 eV (22%) too high. In rev-vdW-DF2, 29 differences between them of over 0.2 eV (0.87 on average) were 58% off, and 86% had the right sign. So rev-vdW-DF2 missed our pass mark (0.2 eV and 25%, with differences under 50% off and 85% right in sign). RPBE met it. Trends between faces are barely tested. No measured case had a halogen, a precursor or a large ligand, or was on Mo or a silicide.", "A random 162 steps were searched again on PET-MAD alone, about three times as hard and from another seed. In rev-vdW-DF2 its top was over 0.1 eV lower (about 14% of a typical barrier) in 24, and that much higher in 11. Only 10 of the lower ones were converged saddles that lead to the products, and those were at most 0.5 eV lower.", "As a test of the program alone, VASP made r²SCAN+rVV10 single points on the same structures for 1099 steps of smaller fragments without spin. Its barriers differed from our DFT code's by a mean 0.004 eV (0.6% of their mean size), and by at most 0.03."], "outcome": "The top is a saddle that was converged on DFT's forces, with a negative curvature along its mode. DFT relaxations from its two sides gave the structures before and after it. Those could stop at 0.05 eV/Å, so either may be a shelf and no true minimum. It's the highest point of a path of several stages, not all of which DFT followed. ", "top_above_the_reactants_eV": {"rev-vdW-DF2": 0.48, "r²SCAN+rVV10": 0.51, "optB88-vdW": 0.53, "RPBE": 0.75, "range": "0.27 eV, 48% of their mean size (0.05 eV without RPBE)"}, "top_above_the_free_molecule_eV": {"rev-vdW-DF2": -1.35, "r²SCAN+rVV10": -1.7, "optB88-vdW": -1.4, "RPBE": 0.89, "range": "2.59 eV, 194% of their mean size (0.35 eV without RPBE)", "signs": "differ, but only by RPBE's"}, "reaction_energy_eV": {"rev-vdW-DF2": -0.86, "r²SCAN+rVV10": -0.89, "optB88-vdW": -0.76, "RPBE": -0.63, "range": "0.26 eV, 33% of their mean size (0.13 eV without RPBE)", "signs": "agree"}, "rates": {"about": "By transition-state theory, at kT/h over the highest in free energy of the top and the two sides, with no tunnelling, diffusion or count of equivalent paths. Where two fragments meet, a constant is per site, and is to be multiplied by both coverages. The adsorbate's atoms vibrate harmonically on a rigid slab, with imaginary modes and those under 50 cm⁻¹ raised to that, which understates the entropy of what is loosely bound.", "°C": [200, 300, 400], "forward": {"rev-vdW-DF2_zero_point_change_to_the_top_eV": -0.02, "rev-vdW-DF2_prefactor_over_the_top_at_300_°C_per_s": "1.1e+12", "log10_rate_constant_per_s": {"rev-vdW-DF2": [7.1, 8.0, 8.6], "r²SCAN+rVV10": [6.8, 7.8, 8.4], "optB88-vdW": [6.6, 7.6, 8.3], "RPBE": [4.3, 5.7, 6.6], "range": [2.8, 2.3, 2.0], "range_without_RPBE": [0.5, 0.4, 0.3]}}, "backward": {"rev-vdW-DF2_zero_point_change_to_the_top_eV": 0.02, "rev-vdW-DF2_prefactor_over_the_top_at_300_°C_per_s": "2.2e+12", "log10_rate_constant_per_s": {"rev-vdW-DF2": [-2.1, 0.4, 2.2], "r²SCAN+rVV10": [-2.7, -0.1, 1.7], "optB88-vdW": [-1.6, 0.8, 2.5], "RPBE": [-2.5, 0.1, 1.9], "range": [1.1, 0.9, 0.8], "range_without_RPBE": [1.1, 0.9, 0.8]}}, "from_the_gas": {"about": "Of an ideal gas that is trapped at every collision, and then either leaves or takes this step, on 15 sites a nm².", "collisions_per_site_and_s_at_10_Pa": [5300.0, 4800.0, 4400.0], "log10_chance_per_collision": {"rev-vdW-DF2": [0.0, 0.0, 0.0], "r²SCAN+rVV10": [0.0, 0.0, 0.0], "optB88-vdW": [0.0, 0.0, 0.0], "RPBE": [-17.5, -15.8, -14.6], "range": [17.5, 15.8, 14.6], "range_without_RPBE": [0.0, 0.0, 0.0]}}}, "in_rev-vdW-DF2": {"apart": {"SiCl3OC(CH3)(CHC(CH3)(O))*": "C to 1 Co (×2); O to 1 Si; C to 1 Si; Cl to 1 Co", "SiCl2OC(CH3)(CHC(CH3)(O))*": "C to 1 Co (×2); O to 1 Si (×2); C to 1 Si; Si to 1 Co and 1 Si", "Cl*": "Cl to 1 Co and 1 Si"}, "along_the_path": {"before": {"eV_against_the_top_on_the_structures_mesh": -0.38, "parting_Si15–Cl18_Å": 2.06, "bonded": "C to 1 Co (×2); O to 1 Si; C to 1 Si; Cl to 1 Co"}, "top": {"eV_against_the_top_on_the_structures_mesh": 0.0, "parting_Si15–Cl18_Å": 2.09, "bonded": "C to 1 Co (×2); O to 1 Si (×2); C to 1 Si; Si to 1 Si; Cl to 1 Co"}, "after": {"eV_against_the_top_on_the_structures_mesh": -0.87, "parting_Si15–Cl18_Å": 3.01, "bonded": "C to 1 Co (×2); O to 1 Si (×2); C to 1 Si; Si to 1 Co and 1 Si; Cl to 1 Co and 1 Si"}}, "at_the_top": {"bonds_to_the_slab_Å": {"C5–Co(s)": [2.22], "O6–Si(s)": [1.73], "C7–Co(s)": [2.18], "C9–Si(s)": [1.94], "O14–Si(s)": [1.97], "Si15–Si(s)": [2.92], "Cl18–Co(s)": [2.53]}, "own_bonds_Å": {"C1–C5": 1.5, "C5–O6": 1.4, "C5–C7": 1.4, "C7–C9": 1.5, "C9–C10": 1.51, "C9–O14": 1.51, "O14–Si15": 1.72, "Si15–Cl16": 2.06, "Si15–Cl17": 2.06, "Si15–Cl18": 2.09}, "bader_charge_e": -1.75, "bader_charges_e": {"C1": 0.03, "C5": 0.42, "O6": -1.31, "C7": -0.12, "C9": -0.19, "C10": 0.02, "O14": -1.41, "Si15": 2.79, "Cl16": -0.73, "Cl17": -0.72, "Cl18": -0.7}, "work_function_eV": {"clean": 5.1, "with_it": 4.57}, "d_band_centre_of_the_bonded_atoms_when_clean_eV": -1.16, "largest_move_of_a_slab_atom_Å": 0.36, "wavenumbers_cm-1": "106i 42 56 89 98 114 124 146 159 168 176 183 224 233 248 269 271 301 346 371 414 444 454 507 547 551 559 601 692 727 802 854 903 992 999 1022 1075 1124 1142 1292 1352 1355 1410 1418 1424 1429 1481 2923 2924 2983 2992 3015 3028 3038", "structure_Å": "C1 0.00 0.00 2.98; H2 1.06 -0.10 3.24; H3 -0.36 -0.96 2.59; H4 -0.58 0.23 3.89; C5 -0.23 1.12 2.00; O6 -1.53 1.14 1.49; C7 0.60 2.24 2.02; H8 1.49 2.09 2.63; C9 0.40 3.70 1.70; C10 1.11 4.62 2.68; H11 2.19 4.40 2.66; H12 0.98 5.67 2.39; H13 0.75 4.47 3.71; O14 -1.03 4.11 1.52; Si15 -2.25 4.47 2.67; Cl16 -1.89 6.38 3.33; Cl17 -1.83 3.17 4.21; Cl18 -4.34 4.35 2.57; Co(s) 0.94 1.24 0.11; Si(s) -1.34 0.40 -0.05; Si(s) 1.05 3.63 -0.13; Si(s) -1.54 5.14 -0.08; Co(s) -3.72 4.40 0.12"}}, "notes": ["SiCl3OC(CH3)(CHC(CH3)(O))* is taken as it lands from the gas, with no full bond from its Si to the slab. A form with one may be much lower, and may be the one in which it lands on another face.", "Whatever has over nine atoms other than H is in a wider cell than the rest. Each energy is taken against its own cell's clean slab.", "In RPBE the reactant lies above the free molecule at this structure, so that method's rates here mean little."], "run_times": ["a search for a fragment's poses with the learned potential PET-MAD (138 atoms): 2,758 s on 16 vCPUs (Intel Xeon).", "a search for a step's saddles with the learned potential PET-MAD (138 atoms): 5,093 s on 16 vCPUs (Intel Xeon).", "rev-vdW-DF2 search for a saddle and its ends in our DFT code, with the learned potential PET-MAD choosing the steps, 2 runs (138 atoms): 1,195 to 2,183 s each on 16 vCPUs (AMD EPYC, Intel Xeon).", "rev-vdW-DF2 relaxation of a slab in our DFT code (120 atoms): 55 s on 16 vCPUs (AMD EPYC).", "rev-vdW-DF2 single point on a slab in our DFT code, with a search for lower electronic states, 3 runs (120 to 138 atoms): 70 to 574 s each on 16 vCPUs (AMD EPYC, Intel Xeon).", "r²SCAN+rVV10 single point on a slab in our DFT code, with a search for lower electronic states, 2 runs (120 to 138 atoms): 239 to 637 s each on 16 vCPUs (AMD EPYC, Intel Xeon).", "optB88-vdW single point on a slab in our DFT code, with a search for lower electronic states, 2 runs (120 to 138 atoms): 33 to 44 s each on 16 vCPUs (AMD EPYC).", "RPBE single point on a slab in our DFT code, with a search for lower electronic states, 2 runs (120 to 138 atoms): 45 to 49 s each on 16 vCPUs (AMD EPYC).", "searches for saddles and their ends with a learned potential, and not DFT (138 atoms): 23 s on one shared H100.", "rev-vdW-DF2 force constants of an adsorbate by finite differences in our DFT code, 3 runs (138 atoms): 1,388 to 4,449 s each on 16 vCPUs (AMD EPYC, Intel Xeon)."]}